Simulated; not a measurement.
{"formula": "Hf4Ir7Si6", "space_group": "Im-3m", "property": "plasma frequency and Fermi velocity", "method": {"name": "r²SCAN", "program": "The DFT code and BoltzTraP2 26.3.1", "known_error": "In our tests on 28 metals, its plasma frequencies missed the measured ones by 13% in the median and were mostly too high, most of all in the magnets Fe and FeSn, at 1.7 and 2.6 times the measured."}, "notes": ["BoltzTraP2 interpolated the bands from 47 irreducible k-points. The sums over the Fermi surface are at 300 K, without spin–orbit coupling. The plasma frequency is Drude's, unscreened. All electrons are taken to have one mean free path λ, which isn't calculated. Correlations that make electrons heavier are left out."], "values": {"plasma_frequency_eV": 2.41, "rms_fermi_velocity_1e5_m_per_s": 4.14, "resistivity_times_mean_free_path_1e-16_ohm_m2": 35.6}, "structure": {"cell": {"a": 8.032}, "sites": [["Hf", "8c", 0.25, 0.25, 0.25], ["Ir", "2a", 0, 0, 0], ["Ir", "12d", 0.25, 0, 0.5], ["Si", "12e", 0.3193, 0, 0]], "relaxed_in": "r²SCAN", "starting_structure": "a calculated one from the Alexandria database"}, "ground_state": {"method": "r²SCAN", "program": "dft", "energy_above_hull_meV_per_atom": 0, "magnetic_order": "none"}, "notes_on_the_results": {"notes": ["On their own k-mesh, these sums have 0.20 states per eV and atom at the Fermi level."]}, "run_times": {"this_property": ["r²SCAN single point with band energies (17 atoms, 6×6×6 k-mesh, bands at 20 k-points): 16 s on 4 vCPUs (AMD EPYC).", "r²SCAN single point with band energies, 2 runs (17 atoms, 6×6×6 k-mesh): 10 s (bands at 47 k-points) and 33 s (bands at 320 k-points) on 16 vCPUs (AMD EPYC).", "BoltzTraP2, band interpolation and Boltzmann transport, 2 runs (17 atoms): 2 s (3 bands, 20 irreducible k-points) and 2 s (4 bands, 47 irreducible k-points) on 4 vCPUs (AMD EPYC).", "Together these used 13 vCPU-minutes."]}}